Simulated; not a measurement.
{"material": "a (001) superlattice of rock-salt MgO and BeO, with 7 and 1 planes of cations in turn, stress-free", "wanted": "its energy against competing phases", "series": ["a (001) superlattice of rock-salt MgO and BeO, stress-free: the number of planes of each changes", "a (hkl) superlattice of rock-salt MgO and BeO, with 7 and 1 planes of cations in turn, stress-free: the layers' plane changes"], "method": "Plane-wave PAW DFT in VASP 6.6.1 (a patched build, r10), at 0 K and without spin, in a neutral periodic cell, Mg₁₄Be₂O₁₆. It has a cutoff of 600 eV, mostly the GW potentials, a correction for Pulay stress, and 9 k-points, moved a quarter of a step off Γ. The learned potential PET-MAD searched for distortions from 34 shaken starts, and PBEsol relaxed its lowest 2 minima and went on from the lowest. Each functional relaxed the atoms and the lattice itself, and went on downhill wherever a vibration at Γ was unstable, alone or with a strain, whose stiffness was taken from the learned potential. So only distortions with this cell's period were tried. PBEsol then relaxed the cell again from the lowest minimum of at least eight more searches, each four times as long as the first and from another seed. None ended in another form of this phase that was clearly lower. Lower forms may remain. Each other phase has its own search and relaxations, in a cell and on a k-mesh of its own. The wurtzite cell had no test of its vibrations in DFT. HSE06's energies are for the r²SCAN+rVV10 structures, as PBEsol's on a fine k-mesh plus the hybrid's change from it on a coarse one.", "definitions": "A formula unit is that of the undoped host, MgO, with its share of any added or missing atoms. Energies have no zero-point or thermal part, and no surfaces. A cell's framework is the bonds of the cations on Mg's sites, up to 1.3 times each one's mean length. The cell counts as its phase while it keeps most of the ideal framework's bonds, gains few others, and keeps roughly its shape, so it may be tilted, distorted, or rebuilt around a dopant. Coordinations are Hoppe's effective ones. Wurtzite includes its flattened form, in which each atom has five bonds. Other compounds of these elements, which weren't tried, may lie lower.", "known_errors": ["Against measurements, where the first method is judged by marks that were set beforehand.", "Whether (Be,Mg)O films grow as rock salt or as wurtzite, in r²SCAN+rVV10, PBEsol, the LDA and HSE06: it's right in 2, 2, 2 and 2 of 2 (mark 100%). That passes.", "No superlattice has a check against measurements.", "No energy of splitting has a check against measurements.", "In four cases, finer k-meshes moved these energies by up to 1.5 meV per formula unit (6% of that difference), and HSE06's by up to 4 meV (1% of that one).", "The learned potential slightly favours polar forms. Of the first 135 cells that were searched again from another seed, two ended lower, by 1 and 4 meV per formula unit. "], "a_formula_unit_could_split_into": {"rock-salt MgO": 0.875, "wurtzite BeO": 0.125}, "its energy over the compounds into which it could split, in meV per formula unit": {"r²SCAN+rVV10": 150.7, "PBEsol": 144.4, "LDA": 150.4, "HSE06": 148.3, "methods_agree_on_the_sign": "yes"}, "each_phase_in_r²SCAN+rVV10": {"rock-salt": {"space_group": "P2_1", "a_b_c_A": [4.197, 4.191, 4.119], "volume_per_formula_unit_A3": 18.12, "mean_bond_A_and_coordination": {"Mg": [2.09, 6.0], "Be": [1.592, 2.9]}, "framework's_bonds": {"ideal": 96, "lost": 6, "new": 0}, "largest_shift_from_an_ideal_site_A": 0.61, "HSE06_gap_eV": 6.45}, "rock-salt MgO": {"space_group": "Fm-3m", "a_b_c_A": [4.187, 4.187, 4.187], "volume_per_formula_unit_A3": 18.35, "mean_bond_A_and_coordination": {"Mg": [2.093, 6.0]}, "framework's_bonds": {"ideal": 48, "lost": 0, "new": 0}, "largest_shift_from_an_ideal_site_A": 0.0, "HSE06_gap_eV": 6.66}, "wurtzite BeO": {"space_group": "P6_3mc", "a_b_c_A": [2.691, 2.691, 4.37], "volume_per_formula_unit_A3": 13.7, "mean_bond_A_and_coordination": {"Be": [1.645, 4.0]}, "framework's_bonds": {"ideal": 16, "lost": 0, "new": 0}, "largest_shift_from_an_ideal_site_A": 0.03, "HSE06_gap_eV": 9.6}}, "run_times": ["a search with the learned potential PET-MAD, 3 runs (8 to 32 atoms): 26 to 112 s each on 16 vCPUs (AMD EPYC).", "PBEsol relaxation in VASP, 6 runs (32 atoms): 82 to 164 s each on 32 vCPUs (AMD EPYC, Intel Xeon).", "PBEsol forces on displaced atoms in VASP, 4 runs (32 atoms): 550 to 1,020 s each on 32 vCPUs (AMD EPYC, Intel Xeon).", "r²SCAN+rVV10 relaxation in VASP (32 atoms): 580 s on 32 vCPUs (AMD EPYC).", "PBEsol permittivity and Born charges by perturbation theory in VASP, 2 runs (32 atoms): 258 to 290 s each on 32 vCPUs (AMD EPYC).", "r²SCAN+rVV10 forces on displaced atoms in VASP, 4 runs (32 atoms): 255 to 661 s each on 32 vCPUs (AMD EPYC).", "r²SCAN+rVV10 relaxation under constant forces in VASP (32 atoms): 222 s on 32 vCPUs (Intel Xeon).", "PBEsol relaxation under constant forces in VASP (32 atoms): 104 s on 32 vCPUs (AMD EPYC).", "LDA relaxation in VASP (32 atoms): 330 s on 32 vCPUs (AMD EPYC).", "LDA forces on displaced atoms in VASP, 3 runs (32 atoms): 54 to 387 s each on 32 vCPUs (AMD EPYC, Intel Xeon).", "LDA permittivity and Born charges by perturbation theory in VASP (32 atoms): 242 s on 32 vCPUs (AMD EPYC).", "LDA relaxation under constant forces in VASP (32 atoms): 137 s on 32 vCPUs (AMD EPYC).", "a search with the learned potential PET-MAD, 8 runs (32 atoms): 100 to 175 s each on 32 vCPUs (AMD EPYC, Intel Xeon).", "r²SCAN+rVV10 levels on a fine mesh in VASP (32 atoms): 244 s on 32 vCPUs (AMD EPYC).", "PBEsol levels on a fine mesh in VASP, 2 runs (32 atoms): 96 to 106 s each on 32 vCPUs (AMD EPYC).", "LDA levels on a fine mesh in VASP (32 atoms): 96 s on 32 vCPUs (Intel Xeon).", "HSE06 single point in VASP, 3 runs (8 to 32 atoms): 30 to 260 s each on 32 vCPUs (AMD EPYC).", "dielectric-dependent hybrid single point in VASP (32 atoms): 212 s on 32 vCPUs (Intel Xeon).", "PBEsol relaxation in VASP, 4 runs (8 to 16 atoms): 9 to 29 s each on 16 vCPUs (AMD EPYC, Intel Xeon).", "PBEsol forces on displaced atoms in VASP (16 atoms): 86 s on 16 vCPUs (AMD EPYC).", "r²SCAN+rVV10 relaxation in VASP, 2 runs (8 to 16 atoms): 57 to 439 s each on 16 vCPUs (AMD EPYC, Intel Xeon).", "PBEsol permittivity and Born charges by perturbation theory in VASP (16 atoms): 111 s on 16 vCPUs (Intel Xeon).", "r²SCAN+rVV10 forces on displaced atoms in VASP (16 atoms): 383 s on 16 vCPUs (AMD EPYC).", "LDA relaxation in VASP, 2 runs (8 to 16 atoms): 5 to 36 s each on 16 vCPUs (Intel Xeon).", "LDA forces on displaced atoms in VASP (16 atoms): 42 s on 16 vCPUs (AMD EPYC).", "PBEsol levels on a fine mesh in VASP, 2 runs (8 to 16 atoms): 25 to 38 s each on 16 vCPUs (AMD EPYC, Intel Xeon)."]}